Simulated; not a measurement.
{"formula": "La2Ni3AuGe4", "space_group": "P-4m2", "property": "Mössbauer parameters", "of": {"nucleus": "197Au"}, "method": {"name": "r²SCAN", "program": "dft", "known_error": "Those of linear gold(I) were 11 to 38% too small, and those of square-planar gold(III) up to 1.9 mm/s off, most of all where the measured one is near zero."}, "notes": ["Spin–orbit coupling is left out, which can move the gradients at and beside Au. In our tests it moved some heavy elements' by next to nothing, and Bi's in Bi₂Se₃ by over half.", "The line was fitted to shifts from −1.47 to +2.45 mm/s, so one outside that range may be further off."], "values": {"sites": {"Au": {"isomer_shift_mm_per_s": null, "quadrupole_splitting_mm_per_s": -0.46, "Vzz_1e21_V_per_m2": -4.37, "asymmetry": 0, "Vzz_axis": "along c"}}}, "structure": {"cell": {"a": 4.254, "c": 9.906}, "sites": [["La", "2g", 0, 0.5, 0.257], ["Ni", "1a", 0, 0, 0], ["Ni", "2g", 0, 0.5, 0.6148], ["Au", "1b", 0.5, 0.5, 0], ["Ge", "1c", 0.5, 0.5, 0.5], ["Ge", "1d", 0, 0, 0.5], ["Ge", "2g", 0, 0.5, 0.8563]], "relaxed_in": "r²SCAN", "starting_structure": "a calculated one from the Alexandria database"}, "ground_state": {"method": "r²SCAN", "program": "dft", "energy_above_hull_meV_per_atom": 20, "magnetic_order": "none"}, "notes_on_the_results": {"notes": ["The parameters are for atoms at rest. Velocities are for the γ ray of 77.3 keV. The splitting has the sign of eQVzz, for the ground level's tabulated quadrupole moment Q of +547 mb (Stone, IAEA, INDC(NDS)-0833, 2021).", "At Au the isomer shift comes out as +2.95 mm/s.", "By Löwdin's projections in the DFT code, Au's d orbitals hold 9.53 electrons, and dxy + dx²−y² − (dxz + dyz)/2 − dz² is +0.03, with z along the axis of Vzz. These counts move charge from anions to cations, so they compare only between sites with like neighbours, and to about 0.03 electron. A positive imbalance makes Vzz more positive, but uneven p orbitals, which aren't counted, often outweigh it.", "The isomer shift is against a source in Pt, from the density at the nucleus by a straight line that is fitted to the measured shifts of 12 sites. It misses those by nearly a fifth of their range, so the shift isn't given as a value."]}, "run_times": {"this_property": ["r²SCAN single point with electric field gradients (10 atoms, 2,250 k-points): 4.7 min on 4 vCPUs (Intel Xeon).", "r²SCAN single point with electric field gradients on a coarser k-mesh as a check (10 atoms, 1,024 k-points): 81 s on 4 vCPUs (Intel Xeon).", "r²SCAN single point (10 atoms, 486 k-points): 47 s on 4 vCPUs (AMD EPYC).", "Together these used 27 vCPU-minutes."]}}